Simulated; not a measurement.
{"fragment": "cyclo[CH(SiCl3)CHCHCHCH]", "formula": "SiC5H5Cl3", "face": "Mo₃Si(110)", "about": "Part of a network of reactions for the thermal atomic layer deposition of Mo3Si on itself. The slab was cut from the crystal at rev-vdW-DF2's lattice (a = 4.891 Å), and is 6.7 Å thick, with its lowest 44% of atoms held and Si outermost. In rev-vdW-DF2 it had the lowest surface energy of 15 endings of 5 low-index faces that aren't polar, each in its smallest cell, at chemical potentials midway between those of the film's equilibria with its two neighbouring solids. In rev-vdW-DF2's tests of this slab with Cl, CO and an adatom, a finer k-mesh than the energies' moved an energy of adsorption by up to 0.008 eV (0.5%), a wider cell (where the site was the same) by 0.005 eV (0.3%), and more held layers by 0.05 eV (3.1%), where the percentages are of those energies' mean size.", "method": "Plane-wave PAW DFT. rev-vdW-DF2 made the structures and vibrations, from starts that learned potentials proposed, and r²SCAN+rVV10, optB88-vdW and RPBE are single points on those structures. optB88-vdW is close kin to rev-vdW-DF2, so their agreement shows little, and RPBE has no dispersion, so it binds large fragments too weakly. A star marks what is adsorbed. Each fragment is alone in its cell on a clean face, where a film that grows is crowded and rough. Energies are electronic, with no zero-point energy unless they say so. The slab is Mo48Si24, with its lowest 32 atoms held, in a cell of 1.35 nm² by 25 Å, with a dipole correction. Its k-mesh is 2×2 shifted for structures and 3×3 shifted for energies, which are extrapolated from a Gaussian smearing of 0.2 eV. Each energy had a search for lower electronic states. rev-vdW-DF2's also tested for a magnet, and the other methods have spin only where it found one. Free molecules and solids were relaxed in rev-vdW-DF2 too, in cells and meshes of their own, and each method has one cutoff for them and the slab. Atoms count as bonded within 1.22 times the sum of their covalent radii plus 0.1 Å, and hollows of different stacking aren't told apart. Wavenumbers are with the slab held still, so by the reduced mass the stretch of a bond to one of its atoms is too low, by up to about half where that atom is much the lighter.", "search": "The learned potential PET-MAD relaxed 112 starts, which were made by bringing the free molecule down onto the face, so a form that lies behind a barrier isn't among them. It then tried 96 changes to the lowest. Another learned potential relaxed 144 more starts. DFT relaxed 5 of the proposed structures.", "known_errors": ["Against 9 binding energies of H, O and small molecules on Ru, Rh and Ir, derived from measurements, the mean absolute error was 0.33 eV (29% of the mean size) in rev-vdW-DF2, 0.49 (43%) in r²SCAN+rVV10, 0.33 (29%) in optB88-vdW and 0.29 (25%) in RPBE. In rev-vdW-DF2, all of them were too strong. RPBE's error is mostly that of NH₃ and two alkanes, which it binds too weakly or not at all. In rev-vdW-DF2, 7 differences between them of over 0.2 eV (0.61 on average) were 25% off, and 100% had the right sign. So rev-vdW-DF2 missed our pass mark (0.2 eV and 25%, with differences under 50% off and 85% right in sign). Trends between faces are barely tested. No measured case had a halogen, a precursor or a large ligand, or was on Mo or a compound.", "A random 75 early fragments were searched again, about three times as hard and from another seed. In rev-vdW-DF2 that found a state over 0.1 eV lower (3% of a mean formation energy) in 6 of them, by at most 0.8 eV. The larger ones among them had had about 50 to 65 starts on PET-MAD, where later ones have 112."], "adsorption_energy_eV": {"reaction": "cyclo[CH(SiCl3)CHCHCHCH](g) → cyclo[CH(SiCl3)CHCHCHCH]*", "rev-vdW-DF2": -0.83, "r²SCAN+rVV10": -0.82, "optB88-vdW": -0.89, "RPBE": 0.46, "range": "1.35 eV, 180% of their mean size (0.07 eV without RPBE)", "signs": "differ, but only by RPBE's"}, "formation_energy_eV": {"reaction": "3 HCl(g) + SiH4(g) + 5 CH4(g) → cyclo[CH(SiCl3)CHCHCHCH]* + 11 H2(g)", "rev-vdW-DF2": 2.61, "r²SCAN+rVV10": 3.26, "optB88-vdW": 2.43, "RPBE": 4.97, "range": "2.54 eV, 77% of their mean size (0.83 eV without RPBE)", "signs": "agree"}, "desorption": {"about": "Whole, by detailed balance with an ideal gas, assuming that every collision sticks with no barrier, on 15 sites a nm². It may react sooner. The adsorbate's atoms vibrate harmonically on a rigid slab, with imaginary modes and those under 50 cm⁻¹ raised to that, which understates the entropy of what is loosely bound.", "°C": [200, 300, 400], "rev-vdW-DF2_zero_point_change_on_adsorbing_eV": -0.01, "free_energy_of_adsorption_at_10_Pa_eV": {"rev-vdW-DF2": [0.59, 0.88, 1.17], "r²SCAN+rVV10": [0.59, 0.89, 1.17], "optB88-vdW": [0.53, 0.82, 1.11]}, "log10_rate_constant_per_s": {"rev-vdW-DF2": [10.1, 11.5, 12.5], "r²SCAN+rVV10": [10.1, 11.5, 12.5], "optB88-vdW": [9.4, 10.9, 12.0], "range": [0.7, 0.6, 0.5]}, "unbound_at_this_structure_or_too_weakly_bound_for_a_rate_in": ["RPBE"]}, "in_rev-vdW-DF2": {"bonded": "C to 1 Si; C to 1 Mo", "bonds_to_the_slab_Å": {"C11–Si(s)": [2.03], "C13–Mo(s)": [2.28]}, "own_bonds_Å": {"Cl1–Si2": 2.06, "Si2–Cl3": 2.06, "Si2–Cl4": 2.05, "Si2–C5": 1.88, "C5–C7": 1.5, "C7–C9": 1.35, "C9–C11": 1.47, "C5–C13": 1.55, "C11–C13": 1.52}, "bader_charge_e": -0.71, "bader_charges_e": {"Cl1": -0.73, "Si2": 2.78, "Cl3": -0.74, "Cl4": -0.73, "C5": -0.66, "C7": -0.07, "C9": -0.02, "C11": -0.47, "C13": -0.23}, "work_function_eV": {"clean": 4.7, "with_it": 4.85}, "d_band_centre_of_the_bonded_atoms_when_clean_eV": -0.28, "largest_move_of_a_slab_atom_Å": 0.2, "wavenumbers_cm-1": "16 21 26 54 70 91 100 141 163 183 206 241 265 329 391 497 554 562 579 698 729 750 782 812 900 908 937 970 1012 1031 1070 1094 1162 1205 1225 1326 1530 2825 2946 2999 3084 3103", "poses_and_their_eV_above_it_on_the_structures_mesh": [["C to 1 Si; C to 1 Mo", 0.0], ["C to 1 Mo", 0.04], ["no bond to the slab", 0.07], ["no bond to the slab", 0.09], ["no bond to the slab", 0.21]], "structure_Å": "Cl1 0.00 0.00 4.98; Si2 1.68 0.74 4.06; Cl3 1.37 2.74 3.65; Cl4 3.28 0.59 5.34; C5 2.01 -0.18 2.46; H6 1.08 -0.01 1.87; C7 2.26 -1.63 2.70; H8 1.51 -2.31 3.10; C9 3.55 -1.95 2.46; H10 3.99 -2.94 2.59; C11 4.30 -0.80 1.92; H12 5.25 -0.55 2.43; C13 3.31 0.35 1.79; H14 3.69 1.28 2.23; Si(s) 5.00 -1.25 0.07; Mo(s) 3.31 0.71 -0.45"}, "run_times": ["a search for a fragment's poses with the learned potential PET-MAD (86 atoms): 734 s on 16 vCPUs (AMD EPYC).", "relaxations with a learned potential, and not DFT (86 atoms): 34 s on one shared H100.", "rev-vdW-DF2 relaxation of a slab, 6 runs (72 to 86 atoms): 31 to 971 s each on 16 vCPUs (AMD EPYC, Intel Xeon).", "rev-vdW-DF2 single point on a slab, with a search for lower electronic states, 4 runs (72 to 86 atoms): 15 to 463 s each on 16 vCPUs (AMD EPYC, Intel Xeon).", "r²SCAN+rVV10 single point on a slab, with a search for lower electronic states, 2 runs (72 to 86 atoms): 108 to 195 s each on 16 vCPUs (AMD EPYC).", "optB88-vdW single point on a slab, with a search for lower electronic states, 2 runs (72 to 86 atoms): 43 to 97 s each on 16 vCPUs (AMD EPYC).", "RPBE single point on a slab, with a search for lower electronic states, 2 runs (72 to 86 atoms): 35 to 140 s each on 16 vCPUs (AMD EPYC, Intel Xeon).", "rev-vdW-DF2 force constants of an adsorbate by finite differences in the DFT code, 3 runs (86 atoms): 561 to 1,614 s each on 16 vCPUs (AMD EPYC, Intel Xeon)."]}